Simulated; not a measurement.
{"formula": "TlAgI3", "space_group": "P2_1/m", "property": "optical response and colour of a metal", "method": {"name": "r²SCAN+rVV10", "program": "dft", "known_error": "In our tests on 21 metals, its reflectance near 633 nm missed the measured one by 4 percentage points in the median, but by 19 to 28 in copper, TiN and AuAl₂, and in an earlier test by 38 in VN."}, "notes": ["The spectrum is that of independent particles, without local fields or spin–orbit coupling. The free electrons' damping isn't calculated, but taken as 0.1 eV. The transitions between bands are smeared by 0.1 eV, and their lifetimes, which would smooth peaks and dips, are left out.", "A reflectance is a flat surface's at normal incidence, and the colour is that of its mirror reflection in daylight. They and ε are means over polarisations. The film is free-standing and has that mean ε, and the sunlight is AM1.5G. The sphere is far smaller than the wavelength, and a value for a range is a mean over photon energy. The dip is the lowest clear local minimum from 390 to 750 nm, and its place is only rough.", "r²SCAN+rVV10 puts the filled d bands of Ag too high, so any transitions from them begin too low, in a true metal by some tenths of an eV.", "The lowest plasmon is taken as the first energy at which ε₁ rises through zero with an ε₂ under 2, or under 5 if that zero is sharp. The strongest peak of energy loss can lie far higher. Over 8 eV ε₁ often grazes zero, so the plasmon can be many eV wide, and another zero could have counted. Its energy hasn't been tested against measurement."], "caution": "The crystal's structure or ground state is in some doubt; see the notes after the results.", "values": {"unscreened_plasma_energy_of_free_electrons_eV": 1.85, "least_unscreened_plasma_energy_over_polarisations_eV": 0.7, "polarisation_of_plasmon_and_onset": "in the direction in which the crystal conducts best", "lowest_plasmon_eV": 13.78, "interband_onset_eV": null, "reflectance_percent": {"450 nm": 15, "550 nm": 10, "633 nm": 24, "650 nm": 25}, "permittivity_at_633_nm": {"ε1": 2.0, "ε2": 1.2}, "dip_in_reflectance": {"wavelength_nm": 540, "reflectance_percent": 9}, "interband_ε2": {"0.5 eV": 20, "0.75 eV": 17, "1 eV": 9.3, "1.25 eV": 4.4, "1.5 eV": 2.7, "2 eV": 1.0, "3 eV": 0.42, "5 eV": 8.7}, "colour_CIELAB": {"L*": 42, "a*": 21, "b*": -4, "C*": 22}, "sunlight_absorbed_by_an_opaque_piece_percent": 72, "daylight_through_a_10_nm_film_percent": 91, "width_of_hyperbolic_range_eV": 0.48, "absorption_of_a_small_sphere_in_water_um2_per_um3": {"400 to 700 nm": 6.8, "700 to 1350 nm": 14}, "mean_interband_ε2_from_800_to_2500_nm": 10}, "structure": {"cell": {"a": 7.514, "b": 5.748, "c": 8.251, "beta": 92.87}, "sites": [["Tl", "2e", 0.1972, 0.25, 0.2298], ["Ag", "2e", 0.3962, 0.25, 0.6559], ["I", "2e", 0.0786, 0.25, 0.8057], ["I", "2e", 0.6412, 0.25, 0.9333], ["I", "2e", 0.6579, 0.25, 0.4237]], "relaxed_in": "r²SCAN+rVV10", "starting_structure": "a calculated one from the Alexandria database"}, "ground_state": {"method": "r²SCAN+rVV10", "program": "dft", "energy_above_hull_meV_per_atom": 86, "magnetic_order": "none"}, "notes_on_the_results": {"notes": ["The free electrons' plasma energy is 1.85 eV (2.6 along b, 1.8 at 12° from a and 0.7 at 15° from c). The plasmon is given for light polarised in the direction in which the crystal conducts best. That polarisation's ε₁ first rises through zero at 1.10 eV, but with an ε₂ of 4.0 that is too damped to count as a plasmon. With such a loss a zero counts only if its width is under a fifth of its energy, and this one's width is 0.91 eV. The lowest zero that is sharp, or has little loss, is the plasmon at 13.78 eV.", "Up to 8 eV, the mean ε₂ of the transitions between bands has local peaks of 22 at 0.6 eV and 8.8 at 5.0 eV. For light polarised in the direction in which the crystal conducts best, the ε₂ of the transitions between bands is already over 1 at 0.3 eV, the lowest energy that is looked at, so no onset is given. But it falls under 1 higher up. Counting only energies below 5 eV, it stays there longest from 2.20 eV, and that stretch ends at 3.19 eV. A clear window, in which it stays under 1 just above the plasmon, is looked for only where the plasmon lies under 5 eV.", "At 633 nm, by axis, ε is −1.5 + 1.4i at 23° from a, 2.6 + 1.7i along b and 4.8 + 0.55i at 26° from c. Depending on the polarisation, the reflectance runs from 10 to 48%, a contrast of 38 points.", "Between 0.5 and 5 eV, a small sphere of it in water absorbs with its most prominent peak at 1.87 eV, where its cross-section for each volume is 27 μm² per μm³ and ε is −2.2 + 2.2i for the polarisation that absorbs most. By 5 eV that cross-section has risen further, to 37. The sphere's plasmon needs ε₁ near −3.5 and a small ε₂.", "From 1.12 eV to 1.60 eV the crystal is hyperbolic: ε₁ is negative for one polarisation and positive for another, and in both larger in size than ε₂. The loss matters least at 1.24 eV, where ε is −11 + 7.7i at 17° from a and 4.5 + 2.1i at 19° from c. Its lower end is set by the negative ε₁, and just beyond it ε is −15 + 16i at 19° from a. Its upper end is set by the negative ε₁, and just beyond it ε is −3.6 + 3.6i at 23° from a. The next widest such range is from 0.68 to 0.88 eV.", "The remaining notes are on the crystal's structure and ground state.", "The crystal's relaxation began in space group P2_1 with 10 atoms in the primitive cell, and ended within 0.03 Å of the higher symmetry of space group P2_1/m.", "Started from a learned potential's guess instead, DFT relaxes the crystal into another form, with space group P2_1/m and 36.40 Å³ per atom, which is 32 meV per atom lower.", "Another structure of this formula, one built by analogy in space group R3c, lies 33 meV per atom below the crystal.", "In our runs, under 1% of the halogen-rich crystals that began from a measured structure were metals without moments. So the real crystal may distort, split its valences or take moments, and have a gap, though HSE06 seldom opened one in such a metal's own structure."]}, "run_times": {"this_property": ["r²SCAN+rVV10 single point with independent-particle optics (10 atoms, 180 k-points, 90-point k-mesh for the optics, 179 bands, k·p interpolation between the k-points): 1.7 min on 16 vCPUs (Intel Xeon)."]}}